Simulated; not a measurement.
{"formula": "WS2", "space_group": "R3m", "property": "point defect", "of": {"defect": "F on S's site", "site": ["S", "3a", 0, 0, 0.4168]}, "method": {"name": "DD-RSH-CAM supercell at one k-point, with the atoms held where r²SCAN+rVV10 left them after a search in PBEsol, and corrected for its size", "program": "VASP 6.6.1, with our DFT code for the band gap and the permittivities, and pydefect 0.10.1 for the correction", "known_error": "Seventeen donors' levels were 0.19 eV from measured ones on average, but the six deeper than 0.1 eV were 0.4 off and the worst 1.7."}, "notes": ["Charges from +1 to −3 were calculated, in a supercell of 48 atoms whose images lie 9.6 Å apart. There, at one mean-value k-point, away from Γ, VASP relaxed 15 defect structures with PBEsol, and then, with r²SCAN+rVV10, the best at each charge that the defect held. A relaxation stops, often at its first step in the second functional, once it is predicted to gain under 4 meV more in the first or 8 meV in the second, and that gain is counted. One that runs out of steps may have up to 50 meV left. The size correction (after Kumagai and Oba) uses a static permittivity of 5.5 to 13.4 by axis. Of two sites it is on the one that is lowest at a charge of +1, by 0.00 eV in PBEsol. Its other charges were started only there, and on another site its levels may differ.", "Only the nearest neighbours are listed, so longer bonds may be left out.", "The remaining notes are on the crystal's structure and ground state.", "The gap in r²SCAN+rVV10 is typically 20 to 30% too narrow, by our tests.", "With spin–orbit coupling a gap in r²SCAN+rVV10 is usually too narrow, so it needn't be nearer the real one than the gap without."], "values": {"host_band_gap_eV": 1.63, "stable_charges": [1, 0, -1], "transition_levels": [{"charges": "+1/0", "above_valence_band_eV": 0.79, "below_conduction_band_eV": 0.84}, {"charges": "0/-1", "above_valence_band_eV": 1.4, "below_conduction_band_eV": 0.24}]}, "structure": {"cell": {"a": 3.172, "c": 18.714}, "sites": [["W", "3a", 0, 0, 0], ["S", "3a", 0, 0, 0.2499], ["S", "3a", 0, 0, 0.4168]], "relaxed_in": "r²SCAN+rVV10", "starting_structure": "a measured one from the Crystallography Open Database"}, "ground_state": {"method": "r²SCAN+rVV10", "program": "our DFT code", "energy_above_hull_meV_per_atom": 0, "magnetic_order": "none"}, "notes_on_the_results": {"notes": ["VASP then ran DD-RSH-CAM on four of the defect's structures and on the perfect cell, with the atoms held. Those are the states that were stable in r²SCAN or might become so, and the hybrid hasn't tested any other charge. The valence-band top is the perfect cell's highest level, moved by r²SCAN's step from its k-point to the true top, and the gap of 1.6 eV is DD-RSH-CAM's by our DFT code. These values leave out spin–orbit coupling, which narrows the ground state's gap by 0.13 eV. DD-RSH-CAM's share of exact exchange falls from 100% at short range to 9% at long range, which is the inverse of the crystal's electronic permittivity, and is half way between at 0.3 Å. Where a band edge is made of d levels whose shell isn't full, DD-RSH-CAM's gap can be far too wide: by 1 to 3 eV in the monoxides from MnO to NiO (Liu et al., 2020, J. Phys.: Condens. Matter 32, 015502). In our tests it is 0.7 eV too wide in TiO₂, whose shell is empty, and in LiCoO₂, whose cobalt has no moment, it is 6.5 eV where HSE06 gives 4.2.", "As the Fermi level rises through the gap, the defect's charge goes from +1 to 0, then −1. (+1/0) lies 0.79 eV above the valence-band top and 0.84 eV below the conduction-band bottom. (0/−1) lies 1.40 eV above the valence-band top and 0.24 eV below the conduction-band bottom.", "Counting from the valence-band top, the study from r²SCAN+rVV10's energies, in HSE06's gap of 1.6 eV, has (+1/0) at 0.79 eV; (0/−1) at 1.25 eV. That puts (+1/0) 0.82 eV and (0/−1) 0.36 eV below HSE06's conduction-band bottom.", "At a charge of +1, it has 3 W at 2.22 Å, where S had 3 W at 2.41 Å, and lies 0.3 Å off the site. At a charge of 0, with one unpaired electron and 68% of the atoms' spin on one W, it has 2 W at 2.16 Å, where S had 3 W at 2.41 Å, and lies 0.4 Å off the site. At a charge of −1, it has 2 W at 2.18 Å, where S had 3 W at 2.41 Å, and lies 0.5 Å off the site."]}, "run_times": {"this_property": ["Our DFT code, r²SCAN DFPT permittivity and Born charges with their ground state (3 atoms, 338 k-points, further k-points of its own for the field's response): 15 s on 4 vCPUs (AMD EPYC).", "Our DFT code, RPA@r²SCAN dielectric matrix at one q-point with its ground state (3 atoms, 16 k-points, 488 empty bands, 150 eV screening cutoff): 4 s on 4 vCPUs (AMD EPYC).", "Our DFT code, DD-RSH-CAM single point (3 atoms, 432 k-points): 16 s on 16 vCPUs (Intel Xeon).", "Our DFT code, DD-RSH-CAM's screened stand-in single point with band energies (3 atoms, 432 k-points, bands at 2 k-points): 18 s on 16 vCPUs (AMD EPYC).", "Our DFT code, r²SCAN single point, 2 runs (3 atoms): 2 s (196 k-points) and 3 s (722 k-points) on 4 vCPUs (AMD EPYC).", "Our DFT code, r²SCAN single point with band energies, 3 runs (3 atoms): from 3 s (196 k-points, bands at 37 k-points) to 4 s (196 k-points, bands at 151 k-points) on 4 vCPUs (AMD EPYC), summing to 10 s.", "Our DFT code, HSE06 single point with band energies (3 atoms, 432 k-points, bands at 2 k-points): 15 s on 16 vCPUs (AMD EPYC).", "Our DFT code, r²SCAN DFPT Γ-point phonons, permittivity and Born charges with their ground state (3 atoms, 338 k-points, further k-points of its own for the field's response): 11 s on 4 vCPUs (AMD EPYC).", "pydefect, finite-size charge corrections, 19 runs: 1 to 2 s each on 4 vCPUs (AMD EPYC), summing to 37 s.", "Its runs, timed or not, include those on the perfect crystal, and the semilocal search for the defect's structures."]}}